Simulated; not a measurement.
{"formula": "NiPdPt2O6", "space_group": "Cmmm", "property": "lattice thermal conductivity", "of": {"temperature_K": 300}, "method": {"name": "harmonic phonons by finite displacements in r²SCAN+U", "program": "Our DFT code for the forces and phonopy 4.13 for the interpolation, with our own scripts for the force constants and sums", "known_error": "In our tests of r²SCAN, 11 of 136 crystals with a measured structure had an imaginary mode, and in 7 crystals whose lowest mode was at 20i to 73i cm⁻¹, VASP's lay within 9 cm⁻¹ of it."}, "notes": ["Wavevectors q are in the reciprocal axes of the conventional cell. After ≡ comes the shortest equivalent one.", "The values leave out spin–orbit coupling.", "The remaining notes are on the crystal's structure and ground state.", "In our tests on oxides of divalent Mn or Ni, the gap in r²SCAN with a U was mostly too narrow, by up to 1.8 eV.", "r²SCAN+U can choose the wrong magnetic order, or give one to a crystal that really has none."], "caution": "Some of these results are doubtful; see the notes after them.", "values": {"conductivity_W_per_m_K": null}, "structure": {"cell": {"a": 7.124, "b": 9.904, "c": 3.144}, "sites": [["Ni", "2a", 0, 0, 0], ["Pd", "2b", 0.5, 0, 0], ["Pt", "4f", 0.25, 0.25, 0.5], ["O", "4j", 0, 0.1471, 0.5], ["O", "8p", 0.2101, 0.3723, 0]], "relaxed_in": "r²SCAN+U (U = 2.4 eV on Ni)", "starting_structure": "a calculated one, made by putting other elements into a structure from the Materials Project or the Crystallography Open Database and relaxing it with the learned potential PET-OMat"}, "ground_state": {"method": "r²SCAN+U", "program": "our DFT code", "energy_above_hull_meV_per_atom": 0, "magnetic_order": "antiferromagnetic"}, "notes_on_the_results": {"notes": ["No conductivity was calculated, since the Boltzmann equation needs every phonon to be real.", "There are imaginary modes at 1 of the 8 wavevectors that were calculated. The lowest calculated mode is 72i cm⁻¹ at the zone-boundary point q = (1, 0, 0) ≡ (0, 1, 0). It has 72% of its kinetic energy on Pt and 28% on O. O moves furthest. So the crystal would distort at 0 K, unless zero-point motion prevents it. Heat can make such a structure stable, which harmonic phonons can't show."]}, "run_times": {"this_property": ["Our DFT code, r²SCAN+U single point, 66 runs (spin-polarised): from 18 s (20 atoms, 128 k-points) to 2.4 min (40 atoms, 64 k-points) on 16 vCPUs (AMD EPYC), summing to 1.8 h.", "Our DFT code, PBEsol+U single point, 2 runs (20 atoms, spin-polarised): 16 s (48 k-points) and 37 s (192 k-points) on 4 vCPUs (AMD EPYC).", "Our DFT code, PBEsol+U single point (20 atoms, 6×6×6 k-mesh, spin-polarised): 15 s on 16 vCPUs (AMD EPYC).", "Our DFT code, PBEsol+U relaxation (20 atoms, 75 k-points, spin-polarised, 5 steps): 12 s on 16 vCPUs (AMD EPYC).", "Our DFT code, PBEsol+U single point with band energies, 2 runs (20 atoms, 192 k-points, spin-polarised): 17 s (bands at 18 k-points) and 21 s (bands at 102 k-points) on 16 vCPUs (AMD EPYC).", "Our DFT code, PBEsol+U DFPT permittivity and Born charges with their ground state (20 atoms, 5×5×5 k-mesh, further k-points of its own for the field's response, spin-polarised): 4.0 min on 16 vCPUs (AMD EPYC).", "phonopy, phonon spectrum and thermal properties from given force constants (10 atoms): 3 s on 4 vCPUs (AMD EPYC).", "phonopy, phonon density of states from given force constants (10 atoms): 2 s on 4 vCPUs (AMD EPYC).", "Together these used 29 vCPU-hours."]}}